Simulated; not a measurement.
{"formula": "KLaS2", "space_group": "R-3m", "property": "point defect", "of": {"defect": "Mg on La's site"}, "method": {"name": "HSE06 supercell at one k-point, with the atoms held where r²SCAN+rVV10 left them after a search in PBEsol, and corrected for its size", "program": "VASP 6.6.1, with our DFT code for the band gap and the permittivities, and pydefect 0.10.1 for the correction", "known_error": "Only two deep acceptors' levels were checked, which were 0.06 and 0.13 eV deeper than measured; it binds localised holes less deeply than our study in r²SCAN, by up to 2 eV in the widest gaps."}, "notes": ["Charges from +3 to −1 were calculated, in a supercell of 48 atoms whose images lie 11.5 Å apart. There, at one mean-value k-point, away from Γ, VASP relaxed 18 defect structures with PBEsol, and then, with r²SCAN+rVV10, the best at each charge that the defect held. A relaxation stops, often at its first step in the second functional, once it is predicted to gain under 4 meV more in the first or 8 meV in the second, and that gain is counted. One that runs out of steps may have up to 50 meV left. The size correction (after Kumagai and Oba) uses a static permittivity of 7.2 to 13.9 by axis.", "VASP then ran HSE06 on six of the defect's structures and on the perfect cell, with the atoms held. Those are the states that were stable in r²SCAN or might become so, and the hybrid hasn't tested any other charge. The valence-band top is the perfect cell's highest level, moved by r²SCAN's step from its k-point to the true top, and the gap of 3.5 eV is HSE06's by our DFT code.", "This Mg has no valence electron left to give once the defect's charge is −1, so at +1 and +3 the further holes are on the host's atoms. Only the nearest neighbours are listed, so longer bonds may be left out.", "The remaining notes are on the crystal's structure and ground state.", "The gap in r²SCAN+rVV10 is typically 20 to 30% too narrow, by our tests."], "caution": "Some of these results are doubtful; see the notes after them.", "structure": {"cell": {"a": 4.273, "c": 21.747}, "sites": [["K", "3a", 0, 0, 0], ["La", "3b", 0, 0, 0.5], ["S", "6c", 0, 0, 0.2374]], "relaxed_in": "r²SCAN+rVV10", "starting_structure": "a measured one from the Crystallography Open Database"}, "values": {"host_band_gap_eV": 3.49, "stable_charges": [3, 1, -1], "transition_levels": [{"charges": "+3/+1", "above_valence_band_eV": 0.77, "below_conduction_band_eV": 2.72}, {"charges": "+1/-1", "above_valence_band_eV": 1.15, "below_conduction_band_eV": 2.33}]}, "ground_state": {"method": "r²SCAN+rVV10", "program": "our DFT code", "energy_above_hull_meV_per_atom": 0, "magnetic_order": "none"}, "notes_on_the_results": {"notes": ["As the Fermi level rises through the gap, the defect's charge goes from +3 to +1, then −1. (+3/+1) lies 0.77 eV above the valence-band top and 2.72 eV below the conduction-band bottom. It takes more than one electron at once (negative U), and there the charge +2 lies 0.29 eV higher. (+1/−1) lies 1.15 eV above the valence-band top and 2.33 eV below the conduction-band bottom. It takes more than one electron at once (negative U), and there the charge 0 lies 0.44 eV higher.", "Counting from the valence-band top, the study from r²SCAN+rVV10's energies, in the same gap, has (+3/+1) at 0.65 eV; (+1/0) at 0.92 eV; (0/−1) at 0.99 eV. That study's energy at a charge of 0 isn't plain r²SCAN's, whose self-interaction tends to spread a carrier. The trapped hole's energy is taken from its orbital, as calculated in the same structure without that carrier.", "At a charge of −1, it has 6 S at 2.78 to 2.83 Å, where La had 6 S at 2.91 Å. At a charge of +1, it has 6 S at 2.51 to 2.92 Å, where La had 6 S at 2.91 Å, and lies 0.5 Å off the site, and 2 S atoms have moved 0.9 Å towards the defect's site, and two S have formed a bond of 2.15 Å. At a charge of +3, it has 4 S at 2.41 to 2.49 Å, where La had 6 S at 2.91 Å (of which 2 S are now 3.45 Å away), and lies 1.1 Å off the site, and one S atom has moved 2.2 Å towards the defect's site, and two S have formed a bond of 2.10 Å.", "With self-interaction taken out, the study in r²SCAN traps a hole 0.99 eV from the valence-band top, at a charge of 0. Methods can differ by half an eV or more on such a carrier, even on one structure.", "Much of the conduction-band bottom lies on La, whose 4f levels r²SCAN+rVV10 misplaces, so the defect's levels are less sure than usual.", "HSE06 often makes so wide a gap too narrow, by a few tenths of an eV or, in the widest, by over 2 eV, so levels may lie further from one edge or both than is given, and one just inside the true gap may be missed."]}, "run_times": {"this_property": ["Our DFT code, r²SCAN single point, 2 runs (4 atoms): 4 s (108 k-points) and 5 s (392 k-points) on 4 vCPUs (AMD EPYC).", "Our DFT code, r²SCAN single point with band energies, 2 runs (4 atoms, 108 k-points): 5 s (bands at 68 k-points) and 6 s (bands at 8 k-points) on 4 vCPUs (AMD EPYC).", "Our DFT code, HSE06 single point with band energies (4 atoms, 108 k-points, bands at 1 k-point): 20 s on 16 vCPUs (Intel Xeon).", "Our DFT code, r²SCAN single point with band energies (4 atoms, 196 k-points, bands at 4 k-points): 5 s on 4 vCPUs (Intel Xeon).", "Our DFT code, r²SCAN DFPT Γ-point phonons, permittivity and Born charges with their ground state (4 atoms, 108 k-points, further k-points of its own for the field's response): 33 s on 4 vCPUs (Intel Xeon).", "pydefect, finite-size charge corrections, 27 runs: 2 to 4 s each on 4 vCPUs, summing to 70 s.", "Its runs, timed or not, include those on the perfect crystal, and the semilocal search for the defect's structures."]}}